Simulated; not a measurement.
{"formula": "Sn(SeO3)2", "space_group": "P2_1/c", "property": "point defect", "of": {"defect": "N on O's site", "site": ["O", "4e", 0.3493, 0.6538, 0.5794]}, "method": {"name": "HSE06 supercell at one k-point, with the atoms held where r²SCAN left them after a search in PBEsol, and corrected for its size", "program": "VASP 6.6.1, with our DFT code for the band gap and the permittivities, and pydefect 0.10.1 for the correction", "known_error": "Only two deep acceptors' levels were checked, which were 0.06 and 0.13 eV deeper than measured."}, "notes": ["Only the nearest neighbours are listed, so longer bonds may be left out.", "The remaining notes are on the crystal's structure and ground state.", "The gap in r²SCAN is typically 20 to 30% too narrow, by our tests."], "caution": "Some of these results are doubtful; see the notes after them.", "values": {"host_band_gap_eV": 4.95, "stable_charges": [3, 2, 1, 0, -1], "transition_levels": [{"charges": "+3/+2", "above_valence_band_eV": 0.81, "below_conduction_band_eV": 4.14}, {"charges": "+2/+1", "above_valence_band_eV": 1.32, "below_conduction_band_eV": 3.63}, {"charges": "+1/0", "above_valence_band_eV": 1.63, "below_conduction_band_eV": 3.32}, {"charges": "0/-1", "above_valence_band_eV": 2.25, "below_conduction_band_eV": 2.7}]}, "structure": {"cell": {"a": 4.811, "b": 8.594, "c": 7.036, "beta": 111.43}, "sites": [["Sn", "2a", 0, 0, 0], ["Se", "4e", 0.3616, 0.1509, 0.6883], ["O", "4e", 0.0827, 0.0646, 0.7433], ["O", "4e", 0.2782, 0.1567, 0.1984], ["O", "4e", 0.3493, 0.6538, 0.5794]], "relaxed_in": "r²SCAN", "starting_structure": "a calculated one from the Materials Project"}, "ground_state": {"method": "r²SCAN", "program": "our DFT code", "energy_above_hull_meV_per_atom": 0, "magnetic_order": "none"}, "notes_on_the_results": {"notes": ["Charges from +3 to −1 were calculated, in a supercell of 54 atoms whose images lie 9.6 Å apart. There, at one mean-value k-point, away from Γ, VASP relaxed 18 defect structures with PBEsol, and then, with r²SCAN, the best at each charge that the defect held. A relaxation stops, often at its first step in the second functional, once it is predicted to gain under 4 meV more in the first or 8 meV in the second, and that gain is counted. One that runs out of steps may have up to 50 meV left. The size correction (after Kumagai and Oba) uses a static permittivity of 5.3 to 12.5 by axis. Of three sites it is on the one that is lowest at a charge of −1, by 0.06 and 0.08 eV in PBEsol. Its other charges were started only there, and on another site its levels may differ.", "VASP then ran HSE06 on five of the defect's structures and on the perfect cell, with the atoms held. Those are the states that were stable in r²SCAN or might become so, and the hybrid hasn't tested any other charge. The valence-band top is the perfect cell's highest level, moved by r²SCAN's step from its k-point to the true top, and the gap of 5.0 eV is HSE06's by our DFT code. These values leave out spin–orbit coupling, which hardly changes the ground state's gap.", "As the Fermi level rises through the gap, the defect's charge goes from +3 to +2, then +1, then 0, then −1. (+3/+2) lies 0.81 eV above the valence-band top and 4.14 eV below the conduction-band bottom. (+2/+1) lies 1.32 eV above the valence-band top and 3.63 eV below the conduction-band bottom. (+1/0) lies 1.63 eV above the valence-band top and 3.32 eV below the conduction-band bottom. (0/−1) lies 2.25 eV above the valence-band top and 2.70 eV below the conduction-band bottom.", "Counting from the valence-band top, the study from r²SCAN's energies, in the same gap, has (+3/+2) at 0.78 eV; (+2/+1) at 1.29 eV; (+1/0) at 1.55 eV; (0/−1) at 2.23 eV.", "At a charge of −1, it has 1 Se at 1.70 Å and 1 Sn at 2.01 Å, where O had 1 Se at 1.72 Å and 1 Sn at 2.05 Å. At a charge of 0, with one unpaired electron and 80% of the atoms' spin on one N, it has 1 Se at 1.80 Å and 1 Sn at 2.11 Å, where O had 1 Se at 1.72 Å and 1 Sn at 2.05 Å. At a charge of +1, it has 1 O at 1.40 Å, 1 Se at 1.86 Å and 1 Sn at 2.20 Å, where O had 1 Se at 1.72 Å and 1 Sn at 2.05 Å, and lies 0.6 Å off the site, and one O atom has moved 1.1 Å towards the defect's site. At a charge of +2, with one unpaired electron and 86% of the atoms' spin on one N and one O, it has 1 O at 1.29 Å and 1 Sn at 2.25 Å, where O had 1 Se at 1.72 Å and 1 Sn at 2.05 Å (of which 1 Se is now 1.99 Å away), and lies 0.7 Å off the site, and one O atom has moved 1.2 Å towards the defect's site. At a charge of +3, it has 1 O at 1.16 Å, where O had 1 Se at 1.72 Å and 1 Sn at 2.05 Å (of which 1 Sn is now 2.38 Å away and 1 Se is now 2.19 Å away), and lies 0.6 Å off the site, and one Se atom has moved 1.4 Å off its site.", "At a charge of +2, HSE06 leaves a force of 0.9 eV/Å, net of any in the perfect cell, on an atom, so that state might gain up to some tenths of an eV by relaxing.", "At a charge of −1 at least one starting structure didn't settle, or rearranged the whole cell, and is left out.", "HSE06 often makes so wide a gap too narrow, by a few tenths of an eV or, in the widest, by over 2 eV, so levels may lie further from one edge or both than is given, and one just inside the true gap may be missed.", "Another form of this crystal is 3 meV per atom lower, so this one may be unstable to a distortion that this supercell can't hold."]}, "run_times": {"this_property": ["Our DFT code, r²SCAN single point (18 atoms, 40 k-points): 13 s on 4 vCPUs (AMD EPYC).", "Our DFT code, HSE06 single point with band energies (18 atoms, 24 k-points, bands at 2 k-points): 61 s on 16 vCPUs (AMD EPYC).", "Our DFT code, r²SCAN single point with band energies (18 atoms, 72 k-points, bands at 4 k-points): 25 s on 4 vCPUs (AMD EPYC).", "Our DFT code, r²SCAN DFPT Γ-point phonons, permittivity and Born charges with their ground state (18 atoms, 40 k-points, further k-points of its own for the field's response): 45 s on 16 vCPUs (AMD EPYC).", "pydefect, finite-size charge corrections, 23 runs: 2 to 3 s each on 4 vCPUs, summing to 49 s.", "Its runs, timed or not, include those on the perfect crystal, and the semilocal search for the defect's structures."]}}